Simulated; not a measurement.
{"formula": "K2O", "space_group": "Fm-3m", "property": "relaxed structure and ground state", "method": {"name": "BLYP", "program": "dft", "in_general": "The crystal is relaxed with density functional theory in a plane-wave PAW code, using BLYP, a GGA functional, with spin. DFT starts from a learned potential's guess (PET-MAD or PET-OMat) where that lies near the starting structure, and from the starting structure too where the guess goes far. A few collinear magnetic orders are tried wherever a moment survives, and the relaxation keeps the starting symmetry unless such an order lowers it. All this is at 0 K, for perfectly ordered crystals, without zero-point energy, spin–orbit coupling, a Hubbard U or long-range dispersion forces."}, "values": {"volume_Å3_per_atom": 23.46, "density_g_per_cm3": 2.22, "formation_energy_eV_per_atom": -1.146, "band_gap_eV": 1.72, "least_direct_gap_eV": 2.12, "magnetic_order": "none"}, "structure": {"cell": {"a": 6.554}, "sites": [["K", "8c", 0.25, 0.25, 0.25], ["O", "4a", 0, 0, 0]], "relaxed_in": "BLYP", "starting_structure": "a measured one from the Crystallography Open Database", "before_relaxation": {"space_group": "Fm-3m", "cell": {"a": 6.436}, "sites": [["K", "8c", 0.25, 0.25, 0.25], ["O", "4a", 0, 0, 0]]}}, "measured": ["Measured at an unlisted temperature: a = 6.436 Å (Zintl et al., Zeitschrift für Elektrochemie und angewandte physikalische Chemie 40, 588, 1934; COD 1010878). Cells that old were often given in kX units, and so may be 0.2% too short. The relaxed volume is 5.6% larger."], "notes_on_the_results": {"notes": ["Relaxed K₂O: space group Fm-3m, 3 atoms in the primitive cell, 23.46 Å³ per atom, 2.22 g/cm³", "Neighbours: K has 4 O at 2.84 Å [KO₄ tetrahedron]. O has 8 K at 2.84 Å [OK₈ cube]. The shortest K–K distance is 3.28 Å.", "Formation energy: −1.146 eV per atom, from bcc K (space group Im-3m) and O₂ molecules.", "Magnetism: no moments survive from a start with parallel spins.", "Band gap (BLYP): 1.72 eV, indirect, from X to Γ. The least direct gap is 2.12 eV, at Γ."]}, "run_times": {"this_calculation": ["BLYP single point, 2 runs (3 atoms): 5 s (5×5×5 k-mesh, spin-polarised) and 5 s (8×8×8 k-mesh) on 4 vCPUs.", "BLYP relaxation (3 atoms, 5×5×5 k-mesh, 5 steps): 7 s on 4 vCPUs (AMD EPYC).", "BLYP single point with band energies, 3 runs (3 atoms, 5×5×5 k-mesh): from 4 s (bands at 15 k-points) to 5 s (bands at 12 k-points) on 4 vCPUs, summing to 14 s.", "Together these used 2.1 vCPU-minutes."]}}